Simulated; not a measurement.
{"formula": "K3Pm3NpS8", "space_group": "R-3m", "property": "Bader charges", "method": {"name": "r²SCAN+rVV10, with Bader's analysis of the density", "program": "our DFT code", "known_error": "In our tests on ten compounds of lanthanides with 4f in the core, our DFT code's charge on the lanthanide was 0.03 to 0.08 e higher than VASP's, and no other element's differed by more."}, "notes": ["Sites are numbered by element in the order of the structure's list, and are given only where an element's atoms differ by 0.05 e or more.", "A Bader charge is not an oxidation state: in a salt it's usually smaller, and in an alloy it also counts how the atoms share the space.", "Our own script averages the atoms' charges, and gives any maximum of the density on a bond between two like atoms of a non-metal or metalloid to those atoms.", "The values leave out spin–orbit coupling.", "The remaining notes are on the crystal's structure and ground state.", "Pm is calculated as trivalent, with its 4f electrons held in the core, so their moment and levels are left out. Its PAW file is pslibrary's, regenerated with an added f projector that was set by agreement with VASP.", "A partly filled 5f shell has several states in r²SCAN, and a calculation can end in one that is up to 0.1 eV per atom above the lowest, with another gap and another ranking of the magnetic orders.", "The ground state's moments on neptunium are the spins alone, without the orbital moments that spin–orbit coupling brings. The real moments on neptunium, and their order, may be quite different, or they may vanish.", "r²SCAN puts the filled 5f levels of neptunium too high and the empty ones too low, so the real gap may be much wider than r²SCAN's.", "The ground state's values with spin–orbit coupling are our DFT code's without it, plus the changes that VASP finds in r²SCAN, since our DFT code can't add it with our PAW files that hold 4f electrons in the core.", "r²SCAN+rVV10 can choose the wrong magnetic order, or give one to a crystal that really has none."], "caution": "The crystal's structure or ground state is in some doubt; see the notes after the results.", "values": {"mean_charges_e": {"K": 0.82, "Pm": 1.96, "Np": 2.05, "S": -1.3}, "charges_of_unlike_sites_e": {"S1": -1.37, "S2": -1.27}, "mean_basin_volumes_Å3": {"K": 21.5, "Pm": 18.6, "Np": 19.2, "S": 34.7}}, "structure": {"cell": {"a": 8.195, "c": 22.11}, "sites": [["K", "9d", 0.5, 0, 0.5], ["Pm", "9e", 0.5, 0, 0], ["Np", "3a", 0, 0, 0], ["S", "6c", 0, 0, 0.2639], ["S", "18h", 0.1603, 0.8397, 0.0672]], "relaxed_in": "r²SCAN+rVV10", "starting_structure": "a calculated one from the Alexandria database"}, "ground_state": {"method": "r²SCAN+rVV10", "program": "our DFT code", "energy_above_hull_meV_per_atom": 31, "magnetic_order_without_4f_moments": "antiferromagnetic"}, "notes_on_the_results": {"notes": ["The basins leave out 3% of the cell, where the density is under 0.001 electrons per bohr³.", "The remaining notes are on the crystal's structure and ground state.", "The spins lie 8.2 Å or more apart and hardly couple, so they would be paramagnetic at all but the lowest temperatures.", "The ground state's band edges weren't searched for again with spin–orbit coupling, so its gap with that may be too wide."]}, "run_times": {"this_property": ["Our DFT code, r²SCAN+rVV10 single point with Bader charges (30 atoms, 64 k-points, spin-polarised): 49 s on 16 vCPUs (AMD EPYC)."]}}